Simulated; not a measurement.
{"formula": "YbNiGe", "space_group": "Pnma", "property": "optical response and colour of a metal", "method": {"name": "r²SCAN", "program": "dft", "known_error": "In our tests on 21 metals, its reflectance near 633 nm missed the measured one by 4 percentage points in the median, but by 19 to 28 in copper, TiN and AuAl₂, and in an earlier test by 38 in VN."}, "notes": ["The spectrum is that of independent particles, without local fields or spin–orbit coupling. The free electrons' damping isn't calculated, but taken as 0.1 eV. The transitions between bands are smeared by 0.1 eV, and their lifetimes, which would smooth peaks and dips, are left out.", "A reflectance is a flat surface's at normal incidence, and the colour is that of its mirror reflection in daylight. They and ε are means over polarisations. The film is free-standing and has that mean ε, and the sunlight is AM1.5G. The sphere is far smaller than the wavelength, and a value for a range is a mean over photon energy.", "Correlation, which makes the electrons of a narrow f band heavier, is left out, so the real plasma energies are probably lower. r²SCAN misplaces the f levels of Yb, so the transitions from or to them are unreliable.", "The lowest plasmon is taken as the first energy at which ε₁ rises through zero with an ε₂ under 2, or under 5 if that zero is sharp. The strongest peak of energy loss can lie far higher. Over 8 eV ε₁ often grazes zero, so the plasmon can be many eV wide, and another zero could have counted. Its energy hasn't been tested against measurement.", "The remaining notes are on the crystal's structure and ground state.", "r²SCAN binds trivalent Yb too weakly, by about 0.6 eV for each Yb atom beyond its usual error, and divalent YbCl₂ by 0.4, in our tests against measurement. It also puts Yb's filled 4f levels too high, which narrows the gap of a compound of divalent Yb or closes it."], "caution": "The crystal's structure or ground state is in some doubt; see the notes after the results.", "structure": {"cell": {"a": 6.888, "b": 4.216, "c": 7.095}, "sites": [["Yb", "4c", 0.0089, 0.25, 0.1992], ["Ni", "4c", 0.3145, 0.25, 0.9165], ["Ge", "4c", 0.1919, 0.25, 0.589]], "relaxed_in": "r²SCAN", "starting_structure": "a calculated one from the Materials Project"}, "values": {"unscreened_plasma_energy_of_free_electrons_eV": 2.95, "least_unscreened_plasma_energy_over_polarisations_eV": 2.24, "polarisation_of_plasmon_and_onset": "along b", "lowest_plasmon_eV": 15.64, "interband_onset_eV": null, "reflectance_percent": {"450 nm": 43, "550 nm": 49, "633 nm": 49, "650 nm": 48}, "permittivity_at_633_nm": {"ε1": 0.89, "ε2": 16}, "interband_ε2": {"0.5 eV": 69, "0.75 eV": 47, "1 eV": 29, "1.25 eV": 19, "1.5 eV": 15, "2 eV": 16, "3 eV": 8.9, "5 eV": 7.9}, "colour_CIELAB": {"L*": 75, "a*": 0, "b*": 6, "C*": 6}, "sunlight_absorbed_by_an_opaque_piece_percent": 45, "daylight_through_a_10_nm_film_percent": 32, "width_of_hyperbolic_range_eV": 0.0, "absorption_of_a_small_sphere_in_water_um2_per_um3": {"400 to 700 nm": 21, "700 to 1350 nm": 7.8}, "mean_interband_ε2_from_800_to_2500_nm": 33}, "ground_state": {"method": "r²SCAN", "program": "dft", "energy_above_hull_meV_per_atom": 0, "magnetic_order": "none"}, "notes_on_the_results": {"notes": ["The free electrons' plasma energy is 2.95 eV (2.9 along a, 3.6 along b and 2.2 along c). The plasmon is given for light polarised along b, where the crystal conducts best. That polarisation's ε₁ first rises through zero at 2.19 eV, but with an ε₂ of 11 that is too damped to count as a plasmon. The lowest zero that is sharp, or has little loss, is the plasmon at 15.64 eV.", "For light polarised along b, the ε₂ of the transitions between bands is already over 1 at 0.3 eV, the lowest energy that is looked at, so no onset is given. A clear window, in which it stays under 1 just above the plasmon, is looked for only where the plasmon lies under 5 eV.", "At 633 nm, by axis, ε is 2.0 + 19i along a, −0.91 + 12i along b and 1.6 + 17i along c. Depending on the polarisation, it reflects 51% along a, 47% along b and 49% along c, a contrast of 4 points.", "The absorption of a small sphere of it in water has no strong, clear peak between 0.5 and 5 eV, but rises to 58 μm² per μm³ by 5 eV. The sphere's plasmon needs ε₁ near −3.5 and a small ε₂.", "From 4.62 eV to 6.84 eV, ε₁ is negative for one polarisation and positive for another, and that is the widest of several such stretches. But to count as hyperbolic it has to be larger in size than ε₂ in both, and no such range is 0.05 eV wide. Within that stretch it comes nearest at 5.48 eV, where ε is −1.2 + 5.7i along a, 1.0 + 6.8i along b and −0.72 + 6.1i along c.", "The remaining notes are on the crystal's structure and ground state.", "Learned potentials relaxed some other structures of this formula and put them higher, and DFT didn't calculate them, so one may still be lower.", "Spin–orbit coupling takes the ground state's density of states at the Fermi level from 1.08 to 1.83 per eV per atom. So large a change may come from a sharp peak, and is then unreliable."]}, "run_times": {"this_property": ["r²SCAN single point with independent-particle optics (12 atoms, 300 k-points, 150-point k-mesh for the optics, 218 bands, k·p interpolation between the k-points): 2.7 min on 4 vCPUs (AMD EPYC)."]}}